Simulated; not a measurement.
{"formula": "Mg3Ga2Sn2", "space_group": "C2/m", "property": "orbital make-up of the electronic states", "method": {"name": "r²SCAN, with Löwdin's projections of the states", "program": "our DFT code", "known_error": "In our tests on 61 crystals, our DFT code and VASP agreed within 0.05 eV on a centre and 1 point on a share nine times in ten, but another choice of orbitals often changes a share by 10 to 60% of itself, and typically moves a centre by 0.1 eV, or by 0.3 for an early metal's d and 0.7 for a metal's p."}, "notes": ["Our DFT code projects the states on free atoms' orbitals, made orthogonal by Löwdin's method, and our own script averages over energy, so counts and shares are approximate.", "A shell's centre is the mean energy of the middle 80% of its filled states, over all its element's atoms, and its marks are the means around their 10% and 90% points. Its count includes its share of the bonds, so a formally empty shell has one too.", "Energies are from the Fermi level, and states are counted down to −17 eV. A shell may have gaps between its marks, so its centre is a mean and needn't be a level. Weight in a distant band can pull a mark far out, and the centre too.", "Densities of states are of both spins, and are converged to about 5%, except beside narrow peaks and in dips. Those at the Fermi level are averaged over about 0.1 eV, so beside a steep edge they take in its tail.", "The rest of the states lies in shells that aren't named, such as most elements' outer s, or in no orbital, as between the atoms. Most metals' empty p shells aren't projected on, so their neighbours' counts and shares take in part of that weight.", "These states are calculated without spin–orbit coupling, which would split Sn 5p.", "The remaining notes are on the crystal's structure and ground state.", "r²SCAN puts grey tin, the reference for Sn, about 0.1 eV per atom too far below white tin, the metal (against the real difference in Mehl et al., arXiv:2010.07168). So a metal's formation energy can be about 0.1 eV too high for each Sn atom, as our fit to measured intermetallics also finds, with a wide scatter. That changes its energy above the hull only where elemental Sn is a competing phase."], "structure": {"cell": {"a": 14.397, "b": 4.293, "c": 5.261, "beta": 92.54}, "sites": [["Mg", "2a", 0, 0, 0], ["Mg", "4i", 0.2804, 0, 0.2686], ["Ga", "4i", 0.0911, 0, 0.5156], ["Sn", "4i", 0.3696, 0, 0.7922]], "relaxed_in": "r²SCAN", "starting_structure": "a calculated one from the Alexandria database"}, "values": {"filled_shells": {"Ga 4s": {"electrons_per_atom": 1.4, "centre_eV": -6.05, "lower_mark_eV": -9.4, "upper_mark_eV": -1.5}, "Ga 4p": {"electrons_per_atom": 2.5, "centre_eV": -3.17, "lower_mark_eV": -7.8, "upper_mark_eV": -0.7}, "Sn 5s": {"electrons_per_atom": 1.5, "centre_eV": -7.4, "lower_mark_eV": -9.5, "upper_mark_eV": -3.2}, "Sn 5p": {"electrons_per_atom": 3.5, "centre_eV": -2.51, "lower_mark_eV": -6.0, "upper_mark_eV": -0.6}}, "states_at_the_fermi_level_per_eV_per_atom": 0.29, "mean_states_per_eV_per_atom_in_ranges_from_the_fermi_level": {"−1.5 to 0 eV": 0.41, "−0.3 to 0 eV": 0.31, "0 to 0.3 eV": 0.26, "0 to 1.5 eV": 0.27}, "shares_at_the_fermi_level_percent": {"Sn 5p": 42, "Ga 4p": 33, "Ga 4s": 10, "Sn 5s": 3, "the rest": 12}, "states_at_the_fermi_level_per_eV_per_atom_of_its_element": {"Ga 4s": 0.1, "Ga 4p": 0.33, "Sn 5s": 0.031, "Sn 5p": 0.42}}, "ground_state": {"method": "r²SCAN", "program": "our DFT code", "energy_above_hull_meV_per_atom": 90, "magnetic_order": "none"}, "notes_on_the_results": {"notes": ["Within 1.5 eV of the Fermi level the density of states, per eV and atom and averaged over about 0.1 eV, is highest (0.53) at −1.45 eV. Within 1.5 eV of the Fermi level it is lowest (0.19) at +0.70 eV."]}, "run_times": {"this_property": ["Our DFT code, r²SCAN single point with density of states (7 atoms, 567 k-points, 3,328-point k-mesh for the density of states): 22 s on 16 vCPUs (AMD EPYC)."]}}